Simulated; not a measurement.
{"formula": "CdCoP2O7", "space_group": "P1", "property": "effective masses", "method": {"name": "r²SCAN+U without spin–orbit coupling or phonons, as the bare bands' conductivity masses, averaged over each edge's carriers at 300 K", "program": "The DFT code and BoltzTraP2 26.3.1"}, "notes": ["A carrier's mass is the harmonic mean over directions.", "The distance to the next band is the least at one k-point, among the states within 0.1 eV of the edge.", "The moments are held in their order, which a real crystal may have lost at 300 K. Another order, even of nearly the same energy, can halve or double a heavy mass.", "Values are capped at 50 mₑ. A heavier mass is only rough, and the interpolation's noise can make it far too light.", "These masses can depend strongly on the U, and with the same U two codes differed by a quarter in one of our tests. Real carriers in such a crystal may hop as small polarons, which are left out.", "The remaining notes are on the crystal's structure and ground state.", "In our tests on oxides, the gap in r²SCAN with a U missed measured ones by 0.5 eV on average, and was about as often too wide as too narrow.", "r²SCAN+U can choose the wrong magnetic order, or give one to a crystal that really has none.", "With a U, an order of the d orbitals can distort a crystal far more than it really does."], "caution": "Some of these results are doubtful; see the notes after them.", "values": {"electron_mass_mₑ": "over 50", "electron_masses_by_direction_mₑ": {"at 9° from the normal to the ab plane": "over 50", "at 3° from b": "over 50", "normal to the bc plane": "over 50"}, "electron_density_of_states_mass_mₑ": 25, "effective_density_of_conduction_states_at_300_K_per_cm3": 3.1e+21, "distance_to_the_next_conduction_band_of_its_spin_eV": 0.03, "hole_mass_mₑ": 11, "hole_masses_by_direction_mₑ": {"at 3° from c": 5.4, "at 15° from [110]": 17, "at 8° from [1−10]": 49}, "hole_density_of_states_mass_mₑ": 12, "effective_density_of_valence_states_at_300_K_per_cm3": 1.1e+21, "distance_to_the_next_valence_band_of_its_spin_eV": 0.08}, "structure": {"cell": {"a": 4.541, "b": 5.408, "c": 5.429, "alpha": 104.21, "beta": 96.91, "gamma": 97.08}, "sites": [["Cd", "1a", 0, 0, 0], ["Co", "1a", 0.994, 0.6149, 0.3856], ["P", "1a", 0.4075, 0.5109, 0.9202], ["P", "1a", 0.5837, 0.0827, 0.4943], ["O", "1a", 0.2095, 0.4094, 0.0946], ["O", "1a", 0.2422, 0.6493, 0.7494], ["O", "1a", 0.288, 0.9333, 0.3361], ["O", "1a", 0.4941, 0.249, 0.754], ["O", "1a", 0.7045, 0.6681, 0.0683], ["O", "1a", 0.7504, 0.2552, 0.3574], ["O", "1a", 0.7809, 0.9077, 0.5947]], "relaxed_in": "r²SCAN+U (U = 2.3 eV on Co)", "starting_structure": "a calculated one from the Open Quantum Materials Database"}, "ground_state": {"method": "r²SCAN+U", "program": "dft", "energy_above_hull_meV_per_atom": 1, "magnetic_order": "antiferromagnetic"}, "notes_on_the_results": {"notes": ["Electrons: 59 mₑ at 9° from the normal to the ab plane, 110 at 3° from b and 1000 normal to the bc plane, with a harmonic mean of 110. Their density-of-states mass, with all bands and valleys, is 24.6 mₑ. At the edge's own wavevector, the next band of its spin lies 0.92 eV higher. Among the states within 0.1 eV of the edge, that vertical distance falls to about 0.03 eV.", "HSE06 puts a band edge in another valley, so the masses may differ from these.", "The magnetic cell is twice as large as the crystal's primitive cell. That folds the bands, so the next band can be the same one, brought from another wavevector.", "The remaining notes are on the crystal's structure and ground state.", "The crystal's structure is within 0.1 Å of space group C2.", "The crystal's relaxation began in space group C2 with 11 atoms in the primitive cell, and didn't keep that symmetry."], "on_the_method": {"known_error": "We have no test on magnets or on bands as narrow as its electrons' and holes', whose masses depend strongly on the functional and the U, and whose real carriers often hop as small polarons."}}, "run_times": {"this_property": ["r²SCAN+U single point with band energies, 6 runs (22 atoms, 168 k-points, spin-polarised): from 39 s (bands at 1 k-point) to 1.9 min (bands at 320 k-points) on 16 vCPUs, summing to 8.8 min.", "BoltzTraP2, band interpolation and Boltzmann transport (22 atoms, 10 bands, 554 irreducible k-points): 9 s on 4 vCPUs (AMD EPYC).", "Together these used 2.4 vCPU-hours."]}}